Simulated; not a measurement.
{"material": "amorphous SiO₂/largely crystalline HfO₂ with an oxide layer of 75% Pr and 25% Zr", "family": "dipole layers between amorphous silica and largely crystalline hafnia", "design": {"dopant": "Zr", "codopant": "Pr", "share": 75}, "added_cations_1e14_per_cm2": {"Pr": 5.44, "Zr": 1.81}, "method": "Learned potentials made this structure. NEP89 quenched the two films, and PET-MAD relaxed them, and then, with every mass set to 25 u, melted the middle of the stack at 5000 K, held it at 3200 K for 4.5 ps, cooled it to 1400 K in 9 ps and then to 100 K, and relaxed it. r²SCAN in our DFT code at 500 eV (PAW, Γ point, dipole correction) then relaxed it for up to 12 steps, towards 0.12 eV/Å. Atoms tagged 0 stayed where the potentials put them, and those tagged 2 moved as one body. The undoped stacks' and crystalline oxides' values were calculated beforehand in our DFT code, with the same PAW files. A threshold shift is the vacuum step of a blank, which is the same stack with a layer of HfO₂, less this stack's. The learned potential is poor for open 4f shells, so it melted La in place of Pr, and only the DFT relaxation tells the two apart. There Pr is trivalent, with its 4f electrons held in the core, so their levels are left out of the gap.", "check_against_measurements": "This method missed its check: for six elements, differences between mean shifts were 0.32 V off, where 0.25 was allowed and predicting no change gives 0.44. That supports a large change's direction, and not its size. The other quantities are unchecked. No measured shift was compared for Pr. No measured shift was compared for Zr.", "limits": "There is no silicon channel, gate metal or fixed charge, and the layer was put at the interface by hand. The potentials have no explicit long-range electrostatics. PET-MAD's energies favour large dipoles more than r²SCAN's do, so it probably exaggerates differences between layers. The slab's free faces can set its gap. The melt's height is fixed by an assumed volume for each oxide, which the added thickness mostly repeats.", "note": "This is one small glass. Its step scatters from glass to glass by 0.6 to 1.2 V, depending on the layer, so only the mean of many is a prediction. A state's shares are as our DFT code divides it among the atoms, and another division would give other shares.", "caution": "Some of these results are doubtful; see the notes after them.", "zero_of_the_shifts": "The blank only adds HfO₂ to HfO₂, which should shift nothing, yet its vacuum step lies 0.26 ± 0.05 V from that of the stack with no layer, for an unknown cause. So the zero of these shifts is unsure by about that much, and those from the blank were mostly more negative than the measured ones.", "threshold_shift_of_all_cells_V": {"mean": -0.411, "standard_error": 0.062, "cells": 128, "mean_from_the_stack_with_no_layer": -0.146}, "r2SCAN": {"vacuum_step_hafnia_less_silica_eV": -0.985, "slab_gap_eV": 4.117, "highest_filled_state_shares": {"O": 0.95, "Si": 0.0, "Hf": 0.04, "Pr": 0.0, "Zr": 0.0}, "lowest_empty_state_shares": {"O": 0.42, "Si": 0.0, "Hf": 0.54, "Pr": 0.02, "Zr": 0.01}, "threshold_shift_V": -0.559, "largest_force_left_eV_per_angstrom": 0.098, "dopants": {"Pr": {"effective_coordination_number": 5.67, "oxygen_bond_angstrom": 2.439, "share_of_its_oxygens_on_Si": 0.55, "share_of_its_oxygens_on_Hf": 0.55}, "Zr": {"effective_coordination_number": 4.45, "oxygen_bond_angstrom": 2.019, "share_of_its_oxygens_on_Si": 0.3, "share_of_its_oxygens_on_Hf": 0.4}}, "Si_O_Si_bridges": 40, "oxygens_on_one_Si": 16, "O_O_bonds": 0}, "structure_from_the_learned_potentials": {"cell_angstrom": [10.5, 10.5, 30.0], "elements": "O Si Si Si O O O Si O O O O O O O Si O O Si Si O O Si O O Si O O Si O Si O Si O Si O O O Si O O O O O Si Si O O O Si O O O O Si O O Si O O O O O Si O Si O Si Si Si O O O O O Hf O Hf O O Hf Hf Hf Hf Hf O O O Hf O O O O Hf O Hf O O O O O O O O O O O O O Hf O Hf Hf O Hf Hf O O O O Hf Hf O O O Hf O O Hf O Hf Hf Hf O O O Hf O O O O Hf O O O O O Pr O O Pr Pr Pr O Pr O Pr Zr O Zr O O O O O", "tags": "111010100110101011000100100011101000011111101111011010101000010100111010111121111111212121222221221212221222122122211111211122211122221122122121111111111111111111111", "positions_angstrom": [[10.423, 8.819, 10.902], [7.146, 9.99, 10.426], [4.316, 9.718, 13.888], [6.634, 8.382, 7.733], [6.152, 1.605, 12.829], [3.826, 2.789, 9.048], [7.038, 8.998, 11.713], [9.465, 2.589, 8.5], [0.504, 2.255, 8.037], [8.664, 0.091, 10.34], [4.314, 10.184, 12.3], [0.215, 10.23, 7.994], [1.708, 10.153, 16.39], [9.564, 5.928, 6.313], [6.012, 0.64, 10.482], [0.152, 10.073, 6.359], [1.748, 3.04, 10.674], [6.544, 3.98, 11.672], [8.408, 1.641, 6.064], [4.251, 2.934, 7.508], [5.741, 6.997, 7.734], [4.48, 9.445, 16.766], [5.97, 5.375, 7.655], [7.142, 5.053, 6.592], [6.03, 6.499, 11.208], [5.689, 0.572, 6.326], [8.088, 7.968, 7.189], [10.138, 7.206, 8.624], [0.253, 2.655, 11.333], [5.749, 9.239, 14.341], [5.793, 4.974, 10.645], [8.391, 1.663, 7.698], [3.367, 3.214, 10.517], [6.766, 9.087, 9.175], [2.854, 0.858, 6.371], [1.548, 0.157, 5.699], [4.211, 0.313, 5.656], [1.068, 0.498, 10.144], [10.062, 7.309, 10.278], [5.619, 3.69, 14.281], [4.176, 4.626, 10.733], [10.431, 1.074, 12.052], [0.54, 7.917, 14.397], [4.683, 4.481, 7.209], [7.255, 7.396, 11.798], [3.038, 9.968, 17.322], [3.136, 0.962, 18.029], [9.619, 2.644, 10.145], [3.076, 2.492, 6.446], [6.584, 3.17, 13.109], [0.435, 6.264, 11.089], [6.43, 4.784, 9.091], [8.53, 7.014, 10.856], [9.149, 4.119, 8.104], [7.663, 7.248, 15.035], [2.651, 0.53, 7.982], [3.132, 8.564, 13.918], [9.586, 7.378, 7.09], [9.504, 0.503, 5.665], [8.792, 3.213, 5.665], [6.974, 1.133, 5.475], [3.927, 2.103, 11.568], [6.045, 9.573, 6.82], [5.109, 0.994, 11.783], [5.433, 1.809, 7.362], [8.686, 4.574, 6.61], [0.263, 3.555, 12.64], [10.196, 10.41, 10.863], [2.086, 7.475, 14.499], [1.196, 0.878, 8.615], [8.131, 3.046, 13.545], [10.424, 8.464, 6.193], [6.37, 7.81, 18.842], [6.608, 2.411, 18.577], [2.739, 8.759, 18.373], [3.143, 8.533, 20.336], [10.151, 1.268, 22.71], [2.991, 4.746, 20.408], [5.039, 7.845, 20.95], [1.88, 10.358, 20.47], [6.459, 9.561, 16.236], [10.16, 3.453, 20.348], [6.995, 6.284, 19.965], [6.406, 9.364, 20.146], [6.651, 5.047, 24.098], [8.82, 5.209, 20.375], [4.902, 8.999, 24.463], [3.265, 6.493, 19.55], [4.903, 7.631, 22.992], [6.873, 10.202, 18.221], [3.147, 3.796, 22.512], [6.651, 6.514, 22.704], [10.154, 3.796, 22.515], [10.151, 5.045, 24.101], [3.149, 1.267, 22.707], [10.18, 6.777, 20.006], [4.898, 3.749, 24.463], [1.404, 8.995, 24.464], [3.159, 3.32, 19.123], [10.15, 6.515, 22.708], [6.752, 0.944, 15.669], [1.403, 3.748, 24.475], [1.4, 0.938, 24.525], [8.401, 0.942, 24.524], [10.232, 1.292, 19.53], [8.397, 6.193, 24.522], [6.658, 3.794, 22.515], [4.902, 0.94, 24.517], [7.281, 5.34, 18.247], [4.902, 2.381, 22.991], [6.658, 9.044, 22.509], [10.342, 10.059, 20.551], [1.4, 7.63, 22.99], [1.4, 6.192, 24.522], [8.402, 7.632, 22.99], [6.432, 3.298, 20.301], [4.858, 2.296, 20.918], [10.199, 8.802, 19.107], [1.517, 2.549, 20.929], [1.287, 7.772, 20.931], [10.151, 10.292, 24.095], [8.227, 1.168, 18.715], [8.072, 3.358, 16.277], [4.542, 10.224, 20.117], [3.153, 6.516, 22.708], [6.653, 10.295, 24.094], [10.153, 9.044, 22.508], [0.975, 5.098, 20.273], [8.958, 4.929, 17.184], [8.348, 7.655, 20.828], [1.4, 2.383, 22.999], [8.403, 2.385, 22.997], [3.15, 10.292, 24.094], [8.406, 3.75, 24.474], [9.702, 3.436, 18.408], [0.492, 4.459, 16.313], [3.15, 5.044, 24.099], [6.655, 1.266, 22.704], [3.983, 4.795, 16.659], [4.903, 6.192, 24.525], [8.404, 8.998, 24.465], [3.176, 1.402, 20.051], [3.15, 9.044, 22.507], [8.299, 2.588, 20.823], [10.016, 6.499, 18.055], [8.275, 8.723, 15.523], [7.639, 7.034, 13.36], [0.819, 2.027, 17.212], [5.431, 5.021, 20.323], [2.07, 5.925, 13.858], [5.007, 2.655, 16.187], [10.185, 5.721, 13.154], [4.486, 6.882, 17.458], [9.232, 0.745, 17.049], [1.853, 1.322, 13.846], [8.198, 10.41, 20.387], [10.416, 8.532, 16.715], [8.513, 1.873, 15.179], [2.427, 7.057, 16.056], [2.28, 4.834, 15.629], [6.306, 7.26, 15.909], [2.606, 2.855, 15.387], [8.77, 6.13, 15.448], [0.023, 1.678, 15.04], [3.834, 0.565, 14.665]]}, "structure_after_r2SCAN": {"cell_angstrom": [10.5, 10.5, 30.0], "elements": "O Si Si Si O O O Si O O O O O O O Si O O Si Si O O Si O O Si O O Si O Si O Si O Si O O O Si O O O O O Si Si O O O Si O O O O Si O O Si O O O O O Si O Si O Si Si Si O O O O O Hf O Hf O O Hf Hf Hf Hf Hf O O O Hf O O O O Hf O Hf O O O O O O O O O O O O O Hf O Hf Hf O Hf Hf O O O O Hf Hf O O O Hf O O Hf O Hf Hf Hf O O O Hf O O O O Hf O O O O O Pr O O Pr Pr Pr O Pr O Pr Zr O Zr O O O O O", "tags": "111010100110101011000100100011101000011111101111011010101000010100111010111121111111212121222221221212221222122122211111211122211122221122122121111111111111111111111", "positions_angstrom": [[10.429, 8.803, 10.909], [7.157, 9.978, 10.427], [4.392, 9.689, 13.814], [6.634, 8.382, 7.733], [6.117, 1.569, 12.821], [3.826, 2.789, 9.048], [7.031, 8.982, 11.707], [9.465, 2.589, 8.5], [0.504, 2.255, 8.037], [8.672, 0.088, 10.357], [4.27, 10.201, 12.236], [0.215, 10.23, 7.994], [1.885, 10.025, 16.415], [9.564, 5.928, 6.313], [6.025, 0.642, 10.453], [0.152, 10.073, 6.359], [1.745, 3.029, 10.66], [6.531, 3.908, 11.638], [8.408, 1.641, 6.064], [4.251, 2.934, 7.508], [5.741, 6.997, 7.734], [4.728, 9.376, 16.602], [5.97, 5.375, 7.655], [7.142, 5.053, 6.592], [6.037, 6.457, 11.241], [5.689, 0.572, 6.326], [8.088, 7.968, 7.189], [10.138, 7.206, 8.624], [0.244, 2.644, 11.337], [5.872, 9.267, 14.173], [5.799, 4.95, 10.65], [8.391, 1.663, 7.698], [3.357, 3.236, 10.5], [6.766, 9.087, 9.175], [2.854, 0.858, 6.371], [1.548, 0.157, 5.699], [4.211, 0.313, 5.656], [1.081, 0.475, 10.136], [10.019, 7.302, 10.271], [5.757, 3.664, 14.29], [4.169, 4.636, 10.727], [10.461, 1.065, 12.047], [0.717, 7.797, 14.403], [4.683, 4.481, 7.209], [7.287, 7.38, 11.725], [3.298, 9.882, 17.206], [3.46, 0.896, 17.856], [9.621, 2.648, 10.147], [3.076, 2.492, 6.446], [6.639, 3.107, 13.083], [0.297, 6.238, 11.146], [6.43, 4.784, 9.091], [8.433, 7.094, 10.628], [9.149, 4.119, 8.104], [7.826, 7.164, 14.9], [2.651, 0.53, 7.982], [3.296, 8.467, 13.838], [9.586, 7.378, 7.09], [9.504, 0.503, 5.665], [8.792, 3.213, 5.665], [6.974, 1.133, 5.475], [3.918, 2.113, 11.549], [6.045, 9.573, 6.82], [5.108, 0.99, 11.737], [5.433, 1.809, 7.362], [8.686, 4.574, 6.61], [0.348, 3.508, 12.663], [10.211, 10.392, 10.869], [2.278, 7.395, 14.464], [1.196, 0.878, 8.615], [8.208, 2.919, 13.416], [10.424, 8.464, 6.193], [6.759, 7.563, 18.692], [6.854, 2.156, 18.394], [3.12, 8.675, 18.277], [3.526, 8.448, 20.207], [10.54, 1.225, 22.54], [3.432, 4.654, 20.253], [5.474, 7.732, 20.783], [2.281, 10.307, 20.322], [6.672, 9.538, 16.027], [10.555, 3.432, 20.188], [7.249, 6.206, 20.024], [6.814, 9.237, 19.954], [7.04, 5.004, 23.929], [9.235, 5.196, 20.328], [5.292, 8.956, 24.294], [3.634, 6.435, 19.426], [5.292, 7.588, 22.823], [7.249, 9.992, 18.039], [3.536, 3.753, 22.343], [7.04, 6.471, 22.534], [10.544, 3.753, 22.346], [10.54, 5.002, 23.932], [3.538, 1.224, 22.538], [10.53, 6.715, 19.862], [5.288, 3.706, 24.294], [1.793, 8.952, 24.295], [3.604, 3.233, 18.936], [10.539, 6.472, 22.539], [6.983, 0.925, 15.564], [1.792, 3.706, 24.306], [1.79, 0.895, 24.356], [8.79, 0.899, 24.354], [10.592, 1.214, 19.32], [8.787, 6.15, 24.353], [7.047, 3.751, 22.346], [5.291, 0.897, 24.348], [7.528, 4.839, 18.503], [5.291, 2.338, 22.822], [7.048, 9.001, 22.34], [10.762, 10.03, 20.4], [1.79, 7.587, 22.82], [1.789, 6.149, 24.353], [8.791, 7.589, 22.821], [6.83, 3.289, 19.983], [5.259, 2.248, 20.747], [10.567, 8.756, 18.995], [1.909, 2.51, 20.748], [1.659, 7.728, 20.777], [10.54, 10.249, 23.926], [8.552, 1.026, 18.564], [8.415, 3.253, 16.175], [4.947, 10.12, 19.946], [3.542, 6.473, 22.538], [7.043, 10.252, 23.925], [10.542, 9.002, 22.339], [1.355, 5.06, 20.054], [9.213, 4.827, 17.132], [8.657, 7.624, 20.684], [1.79, 2.34, 22.83], [8.792, 2.342, 22.827], [3.54, 10.249, 23.925], [8.796, 3.707, 24.304], [10.126, 3.404, 18.245], [0.652, 4.511, 16.101], [3.539, 5.001, 23.93], [7.044, 1.223, 22.535], [4.242, 4.757, 16.624], [5.292, 6.149, 24.356], [8.794, 8.956, 24.296], [3.607, 1.339, 19.9], [3.54, 9.001, 22.338], [8.646, 2.543, 20.588], [10.132, 6.492, 17.923], [8.451, 8.65, 15.312], [7.829, 6.958, 13.231], [1.11, 1.879, 17.044], [5.643, 4.934, 20.353], [2.277, 5.849, 13.812], [5.151, 2.566, 16.208], [10.36, 5.675, 13.31], [4.729, 6.877, 17.346], [9.536, 0.551, 16.888], [2.099, 1.504, 13.614], [8.553, 10.333, 20.226], [10.506, 8.591, 16.622], [8.766, 1.802, 15.015], [2.686, 6.997, 16.002], [2.528, 4.817, 15.607], [6.467, 7.206, 15.742], [2.808, 2.826, 15.362], [8.877, 6.019, 15.356], [0.274, 1.568, 14.886], [3.882, 0.496, 14.633]]}, "notes_on_the_results": {"known_limit": "Where our DFT code holds a lanthanide's 4f shell in the core, it uses pslibrary's PAW files with an added f projector. That projector was set by agreement with VASP, so a repeat in VASP isn't wholly independent. "}, "run_times": ["melt and quench of 2 cells with the learned potential PET-MAD, 64 runs (165 atoms): 2,134 to 5,197 s each on 4 vCPUs (AMD EPYC, Intel Xeon).", "r²SCAN relaxation in our DFT code, 128 runs (165 atoms): 143 to 984 s each on 16 vCPUs (AMD EPYC, Intel Xeon).", "HSE06 single point in our DFT code, 4 runs (165 atoms): 661 to 1,002 s each on 16 vCPUs (AMD EPYC, Intel Xeon)."]}